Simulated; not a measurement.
{"molecule": "BH2(OMe)", "what": "The cross section and rate for the ionisation of methoxyborane by electrons, with its polarisability, in the gas", "formula": "CH5BO", "ligands": {"OMe": "methoxo"}, "about": "Each species is calculated as one molecule in vacuum, in its lowest form found. Molecules are chosen to fill series, and some have never been made.", "series": ["The ions of MH2(OMe), in the gas", "The ions of B(OMe)X2, in the gas", "The ions of BH2X, in the gas", "The ions of BHₙ(OMe), in the gas", "The ions of BH₃₋ₙ(OMe)ₙ, in the gas"], "method": {"structure": "The lowest form found of the neutral, a singlet, from starts that the learned potential OrbMol-v2 proposed. It was relaxed in ωB97X-D3(BJ), in PySCF.", "cross_section": "The binary-encounter-Bethe (BEB) model of Kim and Rudd (Phys. Rev. A 50, 3954), a formula with no fitted constant, on the binding and kinetic energies of Hartree–Fock orbitals from PySCF 2.15.1. Those are in def2-TZVP. The level with the largest share (95%) of the orbital that ωB97X-D3(BJ)'s ion lacks is moved to ωB97M-V's vertical ionisation energy, as is any that lies above that, and the others keep Hartree–Fock's energies, which are often too deep. The rates depend strongly on those levels, so they're rougher than the peak. It's the total over all the ions that a collision gives, but leaves out excitation followed by autoionisation. Orbitals of like energies are listed together.", "on_G₀W₀'s_levels": "The same sum, on ωB97X-D3(BJ)'s orbitals in that basis, with their binding energies from PySCF's G₀W₀ (density-fitted, by analytic continuation), and with no level moved. Each estimates a band of the photoelectron spectrum, without spin–orbit coupling, though beyond about 20 eV a real band often breaks up into satellites. Levels that DFT puts deeper than 40 eV only keep DFT's energies, and are marked so. A level's make-up is Löwdin's, in the free atoms' orbitals.", "dipole_and_polarisability": "ωB97M-V without its VV10 term, in PySCF, with all electrons in x2c-TZVPPall and diffuse functions. The polarisability is the electronic part alone, from the dipole in small static fields."}, "checks_against_measurements": ["On 13 measured peak cross sections of main-group molecules (etchants, CO2 and halides of Si, Ga, Ge and Sn), BEB on Hartree–Fock's levels is off by a mean of 1.54 Å² (20.6%), and it misses the limits that were set beforehand (20% in values, 50% in their differences, and 85% of those with the right sign). Its mean signed error is -9.8%, and its largest is 3.71 Å². Its differences between related molecules are 38% off, and 10 of the 11 that are clearly not zero have the right sign. On those 13, BEB on G₀W₀'s levels is off by 22.7%, and misses the limits too. On 7 more (alcohols, oxides of nitrogen and C2H2), which are too few to judge, the two are off by 12.5% and 20.6%, or 16.1% and 19.5% with a rough value for SiMe4.", "The rates, and the cross sections away from the peak, aren't checked.", "On 240 measured photoelectron bands up to 20 eV, of 50 small closed-shell molecules with no metal (matched in order), G₀W₀ is off by a mean of 0.24 eV (1.6%) and at most 1.0 eV, which passes the limit of 3% that was set beforehand. On 58 measured first bands of closed shells, many with heavy atoms, G₀W₀ is off by a mean of 0.15 eV (1.3%) and at most 0.5 eV, which passes the limit of 3% that was set beforehand. Radicals' aren't checked.", "On 16 measured polarisabilities (of hydrides, halides, three metallocenes and OsO4), ωB97M-V is off by a mean of 0.31 Å³ (3.6%), which passes the limit of 6% that was set beforehand, as do its trends. It had no case like this one, so this counts as unchecked."], "vertical_ionisation_energy_eV": {"ωB97M-V": 11.33, "PBE0-D3(BJ)": 11.14, "r²SCAN-D4": 10.96, "B2GP-PLYP-D3(BJ)": 11.47, "CCSD(T)": 11.55}, "Hartree–Fock_orbitals_[binding_eV,kinetic_eV,electrons]": [[12.3, 34.0, 2, "moved to the ionisation energy"], [13.0, 47.9, 2], [14.1, 38.6, 2], [16.1, 29.0, 2], [17.3, 35.4, 2], [17.6, 39.3, 2], [19.9, 43.5, 2], [25.8, 42.6, 2], [37.5, 70.9, 2], [207.2, 296.7, 2], [307.0, 436.0, 2], [559.8, 794.4, 2]], "BEB_cross_section_Å²": {"12 eV": 0.0623, "15 eV": 0.506, "20 eV": 1.75, "30 eV": 4.0, "50 eV": 6.0, "70 eV": 6.55, "100 eV": 6.52, "200 eV": 5.32, "500 eV": 3.18, "1000 eV": 1.95}, "its_peak": {"eV": 82, "Å²": 6.6}, "BEB_rate_coefficient_for_Maxwellian_electrons_m³_per_s": {"kT = 2 eV": {"value": 7.2e-17, "with_the_methods'_highest_and_lowest_ionisation_energies": [6.6e-17, 8.4e-17]}, "kT = 3 eV": {"value": 7.7e-16, "with_the_methods'_highest_and_lowest_ionisation_energies": [7.3e-16, 8.5e-16]}, "kT = 5 eV": {"value": 6.2e-15, "with_the_methods'_highest_and_lowest_ionisation_energies": [6.1e-15, 6.6e-15]}, "kT = 10 eV": {"value": 3.9e-14, "with_the_methods'_highest_and_lowest_ionisation_energies": [3.8e-14, 4e-14]}}, "on_G₀W₀'s_levels": {"G₀W₀_levels_[binding_eV,kinetic_eV,electrons,make-up]": [[11.7, 39.3, 2, "39% H 1s, 33% O 2p"], [12.3, 49.5, 2, "57% O 2p"], [13.3, 38.1, 2, "33% H 1s, 26% O 2p"], [15.3, 29.3, 2, "41% H 1s"], [16.3, 34.4, 2, "45% C 2p, 28% O 2p"], [16.5, 37.9, 2, "34% O 2p, 31% C 2p"], [18.4, 43.6, 2, "36% O 2p, 21% H 1s"], [23.4, 44.5, 2, "38% C 2s, 29% H 1s"], [32.2, 71.4, 2, "64% O 2s"], [186.7, 296.1, 2, "99% B 1s", "DFT's"], [281.0, 435.6, 2, "99% C 1s", "DFT's"], [523.6, 793.8, 2, "100% O 1s", "DFT's"]], "BEB_cross_section_Å²": {"12 eV": 0.023, "15 eV": 0.543, "20 eV": 2.0, "30 eV": 4.41, "50 eV": 6.52, "70 eV": 7.06, "100 eV": 7.0, "200 eV": 5.68, "500 eV": 3.39, "1000 eV": 2.07}, "its_peak": {"eV": 80, "Å²": 7.11}, "BEB_rate_coefficient_for_Maxwellian_electrons_m³_per_s": {"kT = 2 eV": 7.5e-17, "kT = 3 eV": 8.4e-16, "kT = 5 eV": 6.9e-15, "kT = 10 eV": 4.2e-14}, "agreement": "Its first level, at 11.70 eV, is 3% above ωB97M-V's vertical ionisation energy. Its peak is 8% above that on Hartree–Fock's levels, and its rate at kT = 3 eV is 9% above theirs."}, "in_ωB97M-V": {"dipole_moment_D": 1.66, "mean_polarisability_Å³": 5.04}, "atoms_in_ωB97X-D3(BJ)_Å": "B 0.000 0.000 0.000; H -0.461 -0.911 0.638; H -0.638 0.621 -0.800; C 2.140 -0.303 1.092; O 1.284 0.361 0.169; H 2.501 0.425 1.820; H 2.992 -0.713 0.546; H 1.611 -1.109 1.608", "run_times": ["ωB97X-D3(BJ) relaxations of a neutral species, with its vibrations, and its single points in four functionals and with spin–orbit coupling, and its ions at that structure, its Hartree–Fock orbitals and its dipole in small fields, in PySCF (8 atoms): 201 s on 4 vCPUs (AMD EPYC).", "ωB97X-D3(BJ) single points of a neutral and its cation, with the neutral's Hartree–Fock orbitals and G0W0 levels, in PySCF (8 atoms): 16 s on 4 vCPUs (AMD EPYC)."]}